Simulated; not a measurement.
{"material": "amorphous Sn₀.₆Al₀.₄O₁.₈ on 4H-SiC", "family": "amorphous insulators on GaN and silicon carbide", "design": {"channel": "4H-SiC", "host": "Sn", "guest": "Al", "share": 0.4, "nitrogen": 0}, "what": "one periodic stack of amorphous Sn₀.₆Al₀.₄O₁.₈ and 4H-SiC(0001), with two interfaces", "formula": "Al16Sn24C120H24O84Si120", "method": "Quenched from the melt with the learned potential PET-MAD, and partly relaxed in r²SCAN with the channel's inner planes held. The barriers use this stack's line-up, HSE06 edges for the channel, and dielectric-dependent PBE0 edges for the vibrating glass. The channel is two mirrored halves, whose backs are capped with hydrogen and face each other across a gap.", "check_against_measurements": {"summary": "Barriers for holes were compared with 18 photoemission values from three groups, mostly of simple oxides on GaN. A change of insulator within one group's values was 0.63 eV off, against 1.03 eV for predicting no change, but among the metal oxides alone it was hardly better than predicting no change. Barriers for electrons failed the same check (1.6 eV off, no better than no change), and oxynitrides, the interface's own dipole and the other properties are unchecked.", "properties": {"barrier for holes": {"bar": "missed, with an error in a change of 0.63 eV, where 0.5 was allowed and predicting no change gives 1.03", "least_change_taken_as_resolved": "0.65 eV"}}, "failed": {"barrier for electrons": "an error in a change of 1.63 eV, against a bar of 0.50 and 1.60 for predicting no change"}}, "known_limit": "Against 12 measured cases on GaN and SiC, ten of this method's conduction edges were within about 0.8 eV, as often high as low. MgO's was about 3 eV too low, and that of an oxide of Al and Ti 1.5 eV too high. So a change in the barrier for electrons between insulators was no better than predicting none.", "caveats": ["By our own rule, a cell is partly crystallised if its cations' strongest Bragg peak is over half a perfect crystal's. Glassy ones have 0.15 to 0.4 of it, and some lie between.", "The hybrid's gaps of these glasses can miss those of real films by about 2 eV either way. Silica's is 9.9 eV against a measured 8.9 (Afanas'ev and Stesmans, 2000), and MgO's barriers on GaN are 2.3 eV for holes and 0.1 for electrons, against a measured 1.2 and 2.8 (Supardan and colleagues, 2019)."], "quench_ps": 13.8, "partly_crystallised": false, "strongest_bragg_peak_of_the_cations": 0.365, "barriers_ev": {"electrons": -1.849, "holes": 2.673}, "r2scan_gap_at_one_k_point_ev": 0.115, "largest_force_left_ev_angstrom": 0.471, "structure_from_learned_potential": {"lattice_angstrom": [[9.228, 5.328, 0.0], [-9.228, 5.328, 0.0], [0.0, 0.0, 46.455]], "sites_fractional": [["Si", 0.9966, 0.5039, 0.5905], ["Si", 0.1696, 0.8391, 0.5897], ["Si", 0.0022, 0.0021, 0.591], ["Si", 0.1635, 0.3318, 0.5903], ["Si", 0.3335, 0.6703, 0.5902], ["Si", 0.3327, 0.1714, 0.5902], ["Si", 0.4978, 0.5026, 0.5905], ["Si", 0.6676, 0.8418, 0.5917], ["Si", 0.5035, 0.0055, 0.5888], ["Si", 0.666, 0.3405, 0.5904], ["Si", 0.828, 0.6699, 0.5926], ["Si", 0.8365, 0.1726, 0.5902], ["C", 0.1664, 0.6702, 0.5768], ["C", 0.3355, 0.0056, 0.5761], ["C", 0.1661, 0.1679, 0.5758], ["C", 0.3313, 0.5013, 0.5771], ["C", 0.5002, 0.8365, 0.5759], ["C", 0.4988, 0.3368, 0.5764], ["C", 0.6639, 0.6712, 0.5775], ["C", 0.8364, 0.0045, 0.5769], ["C", 0.6695, 0.1735, 0.5765], ["C", 0.8314, 0.5056, 0.5765], ["C", 0.9986, 0.8332, 0.5775], ["C", 0.001, 0.3379, 0.5766], ["Si", 0.1664, 0.6673, 0.5361], ["Si", 0.3336, 0.0011, 0.5357], ["Si", 0.1662, 0.1666, 0.5359], ["Si", 0.333, 0.5001, 0.5362], ["Si", 0.5002, 0.8335, 0.5359], ["Si", 0.4998, 0.3338, 0.536], ["Si", 0.6662, 0.6675, 0.5366], ["Si", 0.834, 0.0007, 0.5363], ["Si", 0.6673, 0.1681, 0.536], ["Si", 0.833, 0.5014, 0.5362], ["Si", 0.9991, 0.8326, 0.5365], ["Si", 0.0001, 0.3339, 0.5361], ["C", 0.1667, 0.5, 0.5223], ["C", 0.3333, 0.8333, 0.5223], ["C", 0.1667, 1.0, 0.5223], ["C", 0.3333, 0.3333, 0.5223], ["C", 0.5, 0.6667, 0.5223], ["C", 0.5, 0.1667, 0.5223], ["C", 0.6667, 0.5, 0.5223], ["C", 0.8333, 0.8333, 0.5223], ["C", 0.6667, 1.0, 0.5223], ["C", 0.8333, 0.3333, 0.5223], ["C", 0.0, 0.6667, 0.5223], ["C", 0.0, 0.1667, 0.5223], ["Si", 0.1667, 0.5, 0.4815], ["Si", 0.3333, 0.8333, 0.4815], ["Si", 0.1667, 1.0, 0.4815], ["Si", 0.3333, 0.3333, 0.4815], ["Si", 0.5, 0.6667, 0.4815], ["Si", 0.5, 0.1667, 0.4815], ["Si", 0.6667, 0.5, 0.4815], ["Si", 0.8333, 0.8333, 0.4815], ["Si", 0.6667, 1.0, 0.4815], ["Si", 0.8333, 0.3333, 0.4815], ["Si", 0.0, 0.6667, 0.4815], ["Si", 0.0, 0.1667, 0.4815], ["C", 0.1667, 0.6667, 0.4679], ["C", 0.3333, 0.0, 0.4679], ["C", 0.1667, 0.1667, 0.4679], ["C", 0.3333, 0.5, 0.4679], ["C", 0.5, 0.8333, 0.4679], ["C", 0.5, 0.3333, 0.4679], ["C", 0.6667, 0.6667, 0.4679], ["C", 0.8333, 0.0, 0.4679], ["C", 0.6667, 0.1667, 0.4679], ["C", 0.8333, 0.5, 0.4679], ["C", 0.0, 0.8333, 0.4679], ["C", 0.0, 0.3333, 0.4679], ["Si", 0.1667, 0.6667, 0.4273], ["Si", 0.3333, 0.0, 0.4273], ["Si", 0.1667, 0.1667, 0.4273], ["Si", 0.3333, 0.5, 0.4273], ["Si", 0.5, 0.8333, 0.4273], ["Si", 0.5, 0.3333, 0.4273], ["Si", 0.6667, 0.6667, 0.4273], ["Si", 0.8333, 0.0, 0.4273], ["Si", 0.6667, 0.1667, 0.4273], ["Si", 0.8333, 0.5, 0.4273], ["Si", 0.0, 0.8333, 0.4273], ["Si", 0.0, 0.3333, 0.4273], ["C", 1.0, 0.5, 0.4139], ["C", 0.1667, 0.8333, 0.4139], ["C", 0.0, 0.0, 0.4139], ["C", 0.1667, 0.3333, 0.4139], ["C", 0.3333, 0.6667, 0.4139], ["C", 0.3333, 0.1667, 0.4139], ["C", 0.5, 0.5, 0.4139], ["C", 0.6667, 0.8333, 0.4139], ["C", 0.5, 1.0, 0.4139], ["C", 0.6667, 0.3333, 0.4139], ["C", 0.8333, 0.6667, 0.4139], ["C", 0.8333, 0.1667, 0.4139], ["Si", 1.0, 0.5, 0.3731], ["Si", 0.1667, 0.8333, 0.3731], ["Si", 0.0, 0.0, 0.3731], ["Si", 0.1667, 0.3333, 0.3731], ["Si", 0.3333, 0.6667, 0.3731], ["Si", 0.3333, 0.1667, 0.3731], ["Si", 0.5, 0.5, 0.3731], ["Si", 0.6667, 0.8333, 0.3731], ["Si", 0.5, 1.0, 0.3731], ["Si", 0.6667, 0.3333, 0.3731], ["Si", 0.8333, 0.6667, 0.3731], ["Si", 0.8333, 0.1667, 0.3731], ["C", 0.1667, 0.6667, 0.3595], ["C", 0.3333, 0.0, 0.3595], ["C", 0.1667, 0.1667, 0.3595], ["C", 0.3333, 0.5, 0.3595], ["C", 0.5, 0.8333, 0.3595], ["C", 0.5, 0.3333, 0.3595], ["C", 0.6667, 0.6667, 0.3595], ["C", 0.8333, 0.0, 0.3595], ["C", 0.6667, 0.1667, 0.3595], ["C", 0.8333, 0.5, 0.3595], ["C", 0.0, 0.8333, 0.3595], ["C", 0.0, 0.3333, 0.3595], ["H", 0.1667, 0.6667, 0.3365], ["H", 0.3333, 0.0, 0.3365], ["H", 0.1667, 0.1667, 0.3365], ["H", 0.3333, 0.5, 0.3365], ["H", 0.5, 0.8333, 0.3365], ["H", 0.5, 0.3333, 0.3365], ["H", 0.6667, 0.6667, 0.3365], ["H", 0.8333, 0.0, 0.3365], ["H", 0.6667, 0.1667, 0.3365], ["H", 0.8333, 0.5, 0.3365], ["H", 0.0, 0.8333, 0.3365], ["H", 0.0, 0.3333, 0.3365], ["Si", 0.0002, 0.5026, 0.0002], ["Si", 0.1665, 0.8344, 0.0003], ["Si", 0.9976, 0.0044, 0.9984], ["Si", 0.1675, 0.3368, 0.9994], ["Si", 0.3331, 0.6665, 0.999], ["Si", 0.328, 0.1613, 0.9973], ["Si", 0.5067, 0.5033, 0.9975], ["Si", 0.6685, 0.8346, 0.9999], ["Si", 0.5027, 0.0014, 0.9991], ["Si", 0.6646, 0.3273, 0.9968], ["Si", 0.8346, 0.6703, 0.001], ["Si", 0.8353, 0.1716, 0.0026], ["C", 0.1672, 0.6678, 0.0141], ["C", 0.334, 0.9999, 0.0134], ["C", 0.1656, 0.1682, 0.0128], ["C", 0.3376, 0.5017, 0.0128], ["C", 0.5003, 0.8326, 0.013], ["C", 0.4985, 0.3313, 0.0114], ["C", 0.6682, 0.6688, 0.014], ["C", 0.8324, 0.0012, 0.0144], ["C", 0.6662, 0.1675, 0.0146], ["C", 0.8307, 0.4992, 0.0127], ["C", 0.0006, 0.8376, 0.0138], ["C", 0.003, 0.3387, 0.0148], ["Si", 0.167, 0.6668, 0.054], ["Si", 0.3337, 0.0004, 0.0535], ["Si", 0.1667, 0.1669, 0.0533], ["Si", 0.3345, 0.5001, 0.0533], ["Si", 0.4999, 0.8332, 0.0535], ["Si", 0.4994, 0.3326, 0.0525], ["Si", 0.6665, 0.6668, 0.054], ["Si", 0.8332, 0.9997, 0.0542], ["Si", 0.666, 0.1671, 0.0541], ["Si", 0.8323, 0.4991, 0.0534], ["Si", 0.0003, 0.8346, 0.0539], ["Si", 0.001, 0.3348, 0.0544], ["C", 0.1667, 0.5, 0.0676], ["C", 0.3333, 0.8333, 0.0676], ["C", 0.1667, 1.0, 0.0676], ["C", 0.3333, 0.3333, 0.0676], ["C", 0.5, 0.6667, 0.0676], ["C", 0.5, 0.1667, 0.0676], ["C", 0.6667, 0.5, 0.0676], ["C", 0.8333, 0.8333, 0.0676], ["C", 0.6667, 1.0, 0.0676], ["C", 0.8333, 0.3333, 0.0676], ["C", 0.0, 0.6667, 0.0676], ["C", 0.0, 0.1667, 0.0676], ["Si", 0.1667, 0.5, 0.1084], ["Si", 0.3333, 0.8333, 0.1084], ["Si", 0.1667, 1.0, 0.1084], ["Si", 0.3333, 0.3333, 0.1084], ["Si", 0.5, 0.6667, 0.1084], ["Si", 0.5, 0.1667, 0.1084], ["Si", 0.6667, 0.5, 0.1084], ["Si", 0.8333, 0.8333, 0.1084], ["Si", 0.6667, 1.0, 0.1084], ["Si", 0.8333, 0.3333, 0.1084], ["Si", 0.0, 0.6667, 0.1084], ["Si", 0.0, 0.1667, 0.1084], ["C", 0.1667, 0.6667, 0.122], ["C", 0.3333, 0.0, 0.122], ["C", 0.1667, 0.1667, 0.122], ["C", 0.3333, 0.5, 0.122], ["C", 0.5, 0.8333, 0.122], ["C", 0.5, 0.3333, 0.122], ["C", 0.6667, 0.6667, 0.122], ["C", 0.8333, 0.0, 0.122], ["C", 0.6667, 0.1667, 0.122], ["C", 0.8333, 0.5, 0.122], ["C", 0.0, 0.8333, 0.122], ["C", 0.0, 0.3333, 0.122], ["Si", 0.1667, 0.6667, 0.1626], ["Si", 0.3333, 0.0, 0.1626], ["Si", 0.1667, 0.1667, 0.1626], ["Si", 0.3333, 0.5, 0.1626], ["Si", 0.5, 0.8333, 0.1626], ["Si", 0.5, 0.3333, 0.1626], ["Si", 0.6667, 0.6667, 0.1626], ["Si", 0.8333, 0.0, 0.1626], ["Si", 0.6667, 0.1667, 0.1626], ["Si", 0.8333, 0.5, 0.1626], ["Si", 0.0, 0.8333, 0.1626], ["Si", 0.0, 0.3333, 0.1626], ["C", 1.0, 0.5, 0.176], ["C", 0.1667, 0.8333, 0.176], ["C", 0.0, 0.0, 0.176], ["C", 0.1667, 0.3333, 0.176], ["C", 0.3333, 0.6667, 0.176], ["C", 0.3333, 0.1667, 0.176], ["C", 0.5, 0.5, 0.176], ["C", 0.6667, 0.8333, 0.176], ["C", 0.5, 1.0, 0.176], ["C", 0.6667, 0.3333, 0.176], ["C", 0.8333, 0.6667, 0.176], ["C", 0.8333, 0.1667, 0.176], ["Si", 1.0, 0.5, 0.2168], ["Si", 0.1667, 0.8333, 0.2168], ["Si", 0.0, 0.0, 0.2168], ["Si", 0.1667, 0.3333, 0.2168], ["Si", 0.3333, 0.6667, 0.2168], ["Si", 0.3333, 0.1667, 0.2168], ["Si", 0.5, 0.5, 0.2168], ["Si", 0.6667, 0.8333, 0.2168], ["Si", 0.5, 1.0, 0.2168], ["Si", 0.6667, 0.3333, 0.2168], ["Si", 0.8333, 0.6667, 0.2168], ["Si", 0.8333, 0.1667, 0.2168], ["C", 0.1667, 0.6667, 0.2304], ["C", 0.3333, 0.0, 0.2304], ["C", 0.1667, 0.1667, 0.2304], ["C", 0.3333, 0.5, 0.2304], ["C", 0.5, 0.8333, 0.2304], ["C", 0.5, 0.3333, 0.2304], ["C", 0.6667, 0.6667, 0.2304], ["C", 0.8333, 0.0, 0.2304], ["C", 0.6667, 0.1667, 0.2304], ["C", 0.8333, 0.5, 0.2304], ["C", 0.0, 0.8333, 0.2304], ["C", 0.0, 0.3333, 0.2304], ["H", 0.1667, 0.6667, 0.2534], ["H", 0.3333, 0.0, 0.2534], ["H", 0.1667, 0.1667, 0.2534], ["H", 0.3333, 0.5, 0.2534], ["H", 0.5, 0.8333, 0.2534], ["H", 0.5, 0.3333, 0.2534], ["H", 0.6667, 0.6667, 0.2534], ["H", 0.8333, 0.0, 0.2534], ["H", 0.6667, 0.1667, 0.2534], ["H", 0.8333, 0.5, 0.2534], ["H", 0.0, 0.8333, 0.2534], ["H", 0.0, 0.3333, 0.2534], ["Al", 0.1933, 0.7648, 0.8888], ["Al", 0.3815, 0.9951, 0.7653], ["O", 0.936, 0.7011, 0.8203], ["O", 0.532, 0.9046, 0.6719], ["O", 0.7205, 0.1063, 0.9184], ["O", 0.7032, 0.1768, 0.669], ["O", 0.4407, 0.5009, 0.8064], ["O", 0.1998, 0.8983, 0.78], ["O", 0.6729, 0.8379, 0.7565], ["O", 0.6636, 0.7606, 0.8083], ["Sn", 0.1917, 0.3689, 0.8666], ["Sn", 0.562, 0.613, 0.8408], ["O", 0.6763, 0.4771, 0.7858], ["O", 0.0545, 0.6782, 0.863], ["O", 0.5181, 0.2293, 0.7117], ["O", 0.0083, 0.0448, 0.764], ["O", 0.2017, 0.4072, 0.9074], ["O", 0.3252, 0.6625, 0.9643], ["O", 0.6645, 0.3591, 0.6254], ["Sn", 0.6097, 0.6264, 0.7724], ["O", 0.9974, 0.3986, 0.6765], ["Al", 0.8936, 0.6905, 0.8595], ["O", 0.4147, 0.6475, 0.706], ["O", 0.7045, 0.5746, 0.8572], ["O", 0.8012, 0.6665, 0.6274], ["O", 0.3775, 0.9136, 0.7285], ["Sn", 0.0332, 0.8793, 0.7501], ["O", 0.4614, 0.3922, 0.6762], ["O", 0.6556, 0.0125, 0.7237], ["Sn", 0.2638, 0.526, 0.7981], ["Sn", 0.0002, 0.6916, 0.9376], ["O", 0.7679, 0.4995, 0.6743], ["O", 0.9866, 0.5032, 0.6248], ["O", 0.3306, 0.0007, 0.6747], ["O", 0.6839, 0.8382, 0.9644], ["O", 0.0067, 0.515, 0.965], ["Al", 0.1521, 0.3541, 0.7358], ["O", 0.8309, 0.6454, 0.9116], ["O", 0.3784, 0.5726, 0.861], ["O", 0.8879, 0.8868, 0.7163], ["Sn", 0.8261, 0.0332, 0.9418], ["O", 0.1662, 0.3183, 0.6254], ["O", 0.0546, 0.8701, 0.6719], ["O", 0.5144, 0.0063, 0.6239], ["O", 0.4072, 0.629, 0.7644], ["Sn", 0.5407, 0.0668, 0.6964], ["O", 0.6746, 0.8679, 0.6259], ["O", 0.25, 0.944, 0.8506], ["Al", 0.692, 0.0203, 0.647], ["O", 0.2257, 0.1274, 0.9048], ["O", 0.3672, 0.8042, 0.8907], ["O", 0.4789, 0.1807, 0.7677], ["Sn", 0.0309, 0.2331, 0.6695], ["O", 0.3328, 0.6752, 0.6252], ["O", 0.5364, 0.5229, 0.9634], ["O", 0.0555, 0.728, 0.7256], ["O", 0.1617, 0.3456, 0.9649], ["Sn", 0.6717, 0.9482, 0.7966], ["Al", 0.6529, 0.5231, 0.6503], ["Al", 0.5031, 0.5423, 0.7014], ["O", 0.5145, 0.0063, 0.965], ["O", 0.9812, 0.0083, 0.9638], ["Al", 0.467, 0.725, 0.8865], ["O", 0.8502, 0.0267, 0.6691], ["O", 0.5886, 0.5229, 0.7341], ["O", 0.0109, 0.2091, 0.7155], ["Sn", 0.0151, 0.1701, 0.8011], ["O", 0.9501, 0.8784, 0.8638], ["O", 0.2717, 0.6944, 0.8165], ["Sn", 0.8305, 0.3835, 0.6539], ["O", 0.8293, 0.1242, 0.7757], ["O", 0.1019, 0.607, 0.9147], ["O", 0.3222, 0.1741, 0.6256], ["O", 0.8495, 0.7242, 0.7669], ["O", 0.3054, 0.1365, 0.9635], ["O", 0.2011, 0.0085, 0.7224], ["Sn", 0.8271, 0.9699, 0.8696], ["Al", 0.2006, 0.5507, 0.6896], ["O", 0.4895, 0.921, 0.7795], ["Sn", 0.1738, 0.5048, 0.9402], ["Al", 0.9969, 0.5477, 0.7401], ["Sn", 0.1609, 0.0652, 0.8618], ["O", 0.1154, 0.0851, 0.8203], ["O", 0.8348, 0.1773, 0.6254], ["Al", 0.6055, 0.1475, 0.9394], ["O", 0.8183, 0.4063, 0.735], ["O", 0.1341, 0.3477, 0.7736], ["Al", 0.1764, 0.8514, 0.6984], ["O", 0.2403, 0.4246, 0.6736], ["O", 0.517, 0.6488, 0.9135], ["Sn", 0.8529, 0.8348, 0.6732], ["O", 0.3108, 0.3538, 0.726], ["O", 0.8401, 0.6805, 0.9657], ["O", 0.6538, 0.6637, 0.6757], ["O", 0.0196, 0.9974, 0.6257], ["Sn", 0.4322, 0.3138, 0.9035], ["O", 0.8157, 0.0528, 0.829], ["O", 0.1167, 0.3704, 0.827], ["Sn", 0.6265, 0.3548, 0.748], ["Sn", 0.1538, 0.7876, 0.8208], ["Sn", 0.3513, 0.8401, 0.648], ["Al", 0.2722, 0.0334, 0.931], ["Sn", 0.8493, 0.0339, 0.736], ["O", 0.4595, 0.1317, 0.9185], ["Sn", 0.6834, 0.676, 0.9347], ["O", 0.1333, 0.5075, 0.7264], ["O", 0.1503, 0.8663, 0.9133], ["O", 0.6205, 0.8135, 0.8625], ["Sn", 0.4809, 0.8014, 0.7372], ["O", 0.0204, 0.1554, 0.8728], ["O", 0.1873, 0.1652, 0.6693], ["Al", 0.8669, 0.5996, 0.7891], ["O", 0.1953, 0.8662, 0.6251], ["O", 0.3224, 0.2859, 0.8606], ["O", 0.006, 0.5723, 0.7777], ["O", 0.8106, 0.899, 0.9112], ["Al", 0.1731, 0.0113, 0.6454], ["O", 0.8451, 0.1851, 0.9684], ["O", 0.4888, 0.4866, 0.6262], ["O", 0.6635, 0.3054, 0.9626], ["Al", 0.3248, 0.3532, 0.6475], ["O", 0.2137, 0.7181, 0.6801], ["O", 0.1566, 0.8322, 0.9657], ["Sn", 0.321, 0.2037, 0.7037]]}, "structure_after_r2scan": {"lattice_angstrom": [[9.228, 5.328, 0.0], [-9.228, 5.328, 0.0], [0.0, 0.0, 46.455]], "sites_fractional": [["Si", 0.998, 0.5004, 0.5905], ["Si", 0.1711, 0.8352, 0.5893], ["Si", 0.0025, 0.9985, 0.5904], ["Si", 0.1639, 0.3277, 0.5906], ["Si", 0.3339, 0.6658, 0.5899], ["Si", 0.3335, 0.1673, 0.5896], ["Si", 0.4987, 0.4985, 0.5905], ["Si", 0.6681, 0.8376, 0.5912], ["Si", 0.5041, 0.0018, 0.5889], ["Si", 0.6666, 0.3366, 0.5901], ["Si", 0.8294, 0.6672, 0.5927], ["Si", 0.8363, 0.169, 0.5899], ["C", 0.1669, 0.6666, 0.5769], ["C", 0.3363, 0.0023, 0.5761], ["C", 0.1665, 0.165, 0.5759], ["C", 0.3316, 0.4972, 0.5775], ["C", 0.5004, 0.8331, 0.576], ["C", 0.4996, 0.3334, 0.5765], ["C", 0.6647, 0.6676, 0.5778], ["C", 0.8364, 0.0015, 0.5769], ["C", 0.6693, 0.17, 0.5767], ["C", 0.8324, 0.5027, 0.5769], ["C", 0.9995, 0.83, 0.5776], ["C", 0.0015, 0.3344, 0.5769], ["Si", 0.1664, 0.6667, 0.536], ["Si", 0.334, 0.0007, 0.5356], ["Si", 0.1664, 0.1664, 0.5357], ["Si", 0.3331, 0.4993, 0.5362], ["Si", 0.5003, 0.8331, 0.5358], ["Si", 0.5, 0.3333, 0.5358], ["Si", 0.6663, 0.6668, 0.5365], ["Si", 0.8342, 0.0005, 0.5362], ["Si", 0.6673, 0.1676, 0.5359], ["Si", 0.8332, 0.5011, 0.5362], ["Si", 0.9994, 0.8319, 0.5363], ["Si", 0.0005, 0.3333, 0.5361], ["C", 0.1667, 0.5, 0.5223], ["C", 0.3333, 0.8333, 0.5223], ["C", 0.1667, 1.0, 0.5223], ["C", 0.3333, 0.3333, 0.5223], ["C", 0.5, 0.6667, 0.5223], ["C", 0.5, 0.1667, 0.5223], ["C", 0.6667, 0.5, 0.5223], ["C", 0.8333, 0.8333, 0.5223], ["C", 0.6667, 1.0, 0.5223], ["C", 0.8333, 0.3333, 0.5223], ["C", 0.0, 0.6667, 0.5223], ["C", 0.0, 0.1667, 0.5223], ["Si", 0.1667, 0.5, 0.4815], ["Si", 0.3333, 0.8333, 0.4815], ["Si", 0.1667, 1.0, 0.4815], ["Si", 0.3333, 0.3333, 0.4815], ["Si", 0.5, 0.6667, 0.4815], ["Si", 0.5, 0.1667, 0.4815], ["Si", 0.6667, 0.5, 0.4815], ["Si", 0.8333, 0.8333, 0.4815], ["Si", 0.6667, 1.0, 0.4815], ["Si", 0.8333, 0.3333, 0.4815], ["Si", 0.0, 0.6667, 0.4815], ["Si", 0.0, 0.1667, 0.4815], ["C", 0.1667, 0.6667, 0.4679], ["C", 0.3333, 0.0, 0.4679], ["C", 0.1667, 0.1667, 0.4679], ["C", 0.3333, 0.5, 0.4679], ["C", 0.5, 0.8333, 0.4679], ["C", 0.5, 0.3333, 0.4679], ["C", 0.6667, 0.6667, 0.4679], ["C", 0.8333, 0.0, 0.4679], ["C", 0.6667, 0.1667, 0.4679], ["C", 0.8333, 0.5, 0.4679], ["C", 0.0, 0.8333, 0.4679], ["C", 0.0, 0.3333, 0.4679], ["Si", 0.1667, 0.6667, 0.4273], ["Si", 0.3333, 0.0, 0.4273], ["Si", 0.1667, 0.1667, 0.4273], ["Si", 0.3333, 0.5, 0.4273], ["Si", 0.5, 0.8333, 0.4273], ["Si", 0.5, 0.3333, 0.4273], ["Si", 0.6667, 0.6667, 0.4273], ["Si", 0.8333, 0.0, 0.4273], ["Si", 0.6667, 0.1667, 0.4273], ["Si", 0.8333, 0.5, 0.4273], ["Si", 0.0, 0.8333, 0.4273], ["Si", 0.0, 0.3333, 0.4273], ["C", 1.0, 0.5, 0.4139], ["C", 0.1667, 0.8333, 0.4139], ["C", 0.0, 0.0, 0.4139], ["C", 0.1667, 0.3333, 0.4139], ["C", 0.3333, 0.6667, 0.4139], ["C", 0.3333, 0.1667, 0.4139], ["C", 0.5, 0.5, 0.4139], ["C", 0.6667, 0.8333, 0.4139], ["C", 0.5, 1.0, 0.4139], ["C", 0.6667, 0.3333, 0.4139], ["C", 0.8333, 0.6667, 0.4139], ["C", 0.8333, 0.1667, 0.4139], ["Si", 1.0, 0.5, 0.3731], ["Si", 0.1667, 0.8333, 0.3731], ["Si", 0.0, 0.0, 0.3731], ["Si", 0.1667, 0.3333, 0.3731], ["Si", 0.3333, 0.6667, 0.3731], ["Si", 0.3333, 0.1667, 0.3731], ["Si", 0.5, 0.5, 0.3731], ["Si", 0.6667, 0.8333, 0.3731], ["Si", 0.5, 1.0, 0.3731], ["Si", 0.6667, 0.3333, 0.3731], ["Si", 0.8333, 0.6667, 0.3731], ["Si", 0.8333, 0.1667, 0.3731], ["C", 0.1667, 0.6667, 0.3595], ["C", 0.3333, 0.0, 0.3595], ["C", 0.1667, 0.1667, 0.3595], ["C", 0.3333, 0.5, 0.3595], ["C", 0.5, 0.8333, 0.3595], ["C", 0.5, 0.3333, 0.3595], ["C", 0.6667, 0.6667, 0.3595], ["C", 0.8333, 0.0, 0.3595], ["C", 0.6667, 0.1667, 0.3595], ["C", 0.8333, 0.5, 0.3595], ["C", 0.0, 0.8333, 0.3595], ["C", 0.0, 0.3333, 0.3595], ["H", 0.1667, 0.6667, 0.3365], ["H", 0.3333, 0.0, 0.3365], ["H", 0.1667, 0.1667, 0.3365], ["H", 0.3333, 0.5, 0.3365], ["H", 0.5, 0.8333, 0.3365], ["H", 0.5, 0.3333, 0.3365], ["H", 0.6667, 0.6667, 0.3365], ["H", 0.8333, 0.0, 0.3365], ["H", 0.6667, 0.1667, 0.3365], ["H", 0.8333, 0.5, 0.3365], ["H", 0.0, 0.8333, 0.3365], ["H", 0.0, 0.3333, 0.3365], ["Si", 0.0007, 0.5017, 0.0007], ["Si", 0.1665, 0.8359, 0.0009], ["Si", 0.9951, 0.0021, 0.9986], ["Si", 0.1658, 0.3327, 0.0005], ["Si", 0.3335, 0.665, 0.999], ["Si", 0.3298, 0.1655, 0.9984], ["Si", 0.5052, 0.4992, 0.9978], ["Si", 0.6665, 0.831, 1.0], ["Si", 0.498, 0.0004, 0.9991], ["Si", 0.6655, 0.3277, 0.9975], ["Si", 0.8358, 0.6677, 0.0008], ["Si", 0.832, 0.1684, 0.0024], ["C", 0.168, 0.6686, 0.0134], ["C", 0.3326, 0.0011, 0.0132], ["C", 0.1647, 0.1656, 0.0128], ["C", 0.3365, 0.4997, 0.0124], ["C", 0.4995, 0.8327, 0.012], ["C", 0.4994, 0.3311, 0.0116], ["C", 0.668, 0.6661, 0.013], ["C", 0.8305, 0.999, 0.014], ["C", 0.6638, 0.1653, 0.0141], ["C", 0.8316, 0.4983, 0.0125], ["C", 0.9997, 0.836, 0.0132], ["C", 0.0011, 0.336, 0.0141], ["Si", 0.1671, 0.667, 0.0541], ["Si", 0.3334, 0.0007, 0.054], ["Si", 0.1663, 0.1662, 0.0538], ["Si", 0.3344, 0.4998, 0.0536], ["Si", 0.5, 0.8334, 0.0536], ["Si", 0.4996, 0.3325, 0.0532], ["Si", 0.6665, 0.6662, 0.054], ["Si", 0.8325, 0.9993, 0.0543], ["Si", 0.6653, 0.1663, 0.0542], ["Si", 0.8325, 0.499, 0.0538], ["Si", 0.9998, 0.8342, 0.0541], ["Si", 0.0003, 0.3341, 0.0545], ["C", 0.1667, 0.5, 0.0676], ["C", 0.3333, 0.8333, 0.0676], ["C", 0.1667, 1.0, 0.0676], ["C", 0.3333, 0.3333, 0.0676], ["C", 0.5, 0.6667, 0.0676], ["C", 0.5, 0.1667, 0.0676], ["C", 0.6667, 0.5, 0.0676], ["C", 0.8333, 0.8333, 0.0676], ["C", 0.6667, 1.0, 0.0676], ["C", 0.8333, 0.3333, 0.0676], ["C", 0.0, 0.6667, 0.0676], ["C", 0.0, 0.1667, 0.0676], ["Si", 0.1667, 0.5, 0.1084], ["Si", 0.3333, 0.8333, 0.1084], ["Si", 0.1667, 1.0, 0.1084], ["Si", 0.3333, 0.3333, 0.1084], ["Si", 0.5, 0.6667, 0.1084], ["Si", 0.5, 0.1667, 0.1084], ["Si", 0.6667, 0.5, 0.1084], ["Si", 0.8333, 0.8333, 0.1084], ["Si", 0.6667, 1.0, 0.1084], ["Si", 0.8333, 0.3333, 0.1084], ["Si", 0.0, 0.6667, 0.1084], ["Si", 0.0, 0.1667, 0.1084], ["C", 0.1667, 0.6667, 0.122], ["C", 0.3333, 0.0, 0.122], ["C", 0.1667, 0.1667, 0.122], ["C", 0.3333, 0.5, 0.122], ["C", 0.5, 0.8333, 0.122], ["C", 0.5, 0.3333, 0.122], ["C", 0.6667, 0.6667, 0.122], ["C", 0.8333, 0.0, 0.122], ["C", 0.6667, 0.1667, 0.122], ["C", 0.8333, 0.5, 0.122], ["C", 0.0, 0.8333, 0.122], ["C", 0.0, 0.3333, 0.122], ["Si", 0.1667, 0.6667, 0.1626], ["Si", 0.3333, 0.0, 0.1626], ["Si", 0.1667, 0.1667, 0.1626], ["Si", 0.3333, 0.5, 0.1626], ["Si", 0.5, 0.8333, 0.1626], ["Si", 0.5, 0.3333, 0.1626], ["Si", 0.6667, 0.6667, 0.1626], ["Si", 0.8333, 0.0, 0.1626], ["Si", 0.6667, 0.1667, 0.1626], ["Si", 0.8333, 0.5, 0.1626], ["Si", 0.0, 0.8333, 0.1626], ["Si", 0.0, 0.3333, 0.1626], ["C", 1.0, 0.5, 0.176], ["C", 0.1667, 0.8333, 0.176], ["C", 0.0, 0.0, 0.176], ["C", 0.1667, 0.3333, 0.176], ["C", 0.3333, 0.6667, 0.176], ["C", 0.3333, 0.1667, 0.176], ["C", 0.5, 0.5, 0.176], ["C", 0.6667, 0.8333, 0.176], ["C", 0.5, 1.0, 0.176], ["C", 0.6667, 0.3333, 0.176], ["C", 0.8333, 0.6667, 0.176], ["C", 0.8333, 0.1667, 0.176], ["Si", 1.0, 0.5, 0.2168], ["Si", 0.1667, 0.8333, 0.2168], ["Si", 0.0, 0.0, 0.2168], ["Si", 0.1667, 0.3333, 0.2168], ["Si", 0.3333, 0.6667, 0.2168], ["Si", 0.3333, 0.1667, 0.2168], ["Si", 0.5, 0.5, 0.2168], ["Si", 0.6667, 0.8333, 0.2168], ["Si", 0.5, 1.0, 0.2168], ["Si", 0.6667, 0.3333, 0.2168], ["Si", 0.8333, 0.6667, 0.2168], ["Si", 0.8333, 0.1667, 0.2168], ["C", 0.1667, 0.6667, 0.2304], ["C", 0.3333, 0.0, 0.2304], ["C", 0.1667, 0.1667, 0.2304], ["C", 0.3333, 0.5, 0.2304], ["C", 0.5, 0.8333, 0.2304], ["C", 0.5, 0.3333, 0.2304], ["C", 0.6667, 0.6667, 0.2304], ["C", 0.8333, 0.0, 0.2304], ["C", 0.6667, 0.1667, 0.2304], ["C", 0.8333, 0.5, 0.2304], ["C", 0.0, 0.8333, 0.2304], ["C", 0.0, 0.3333, 0.2304], ["H", 0.1667, 0.6667, 0.2534], ["H", 0.3333, 0.0, 0.2534], ["H", 0.1667, 0.1667, 0.2534], ["H", 0.3333, 0.5, 0.2534], ["H", 0.5, 0.8333, 0.2534], ["H", 0.5, 0.3333, 0.2534], ["H", 0.6667, 0.6667, 0.2534], ["H", 0.8333, 0.0, 0.2534], ["H", 0.6667, 0.1667, 0.2534], ["H", 0.8333, 0.5, 0.2534], ["H", 0.0, 0.8333, 0.2534], ["H", 0.0, 0.3333, 0.2534], ["Al", 0.2104, 0.7318, 0.888], ["Al", 0.3997, 0.9727, 0.7683], ["O", 0.9452, 0.6783, 0.8223], ["O", 0.5359, 0.8892, 0.6718], ["O", 0.7097, 0.0908, 0.9188], ["O", 0.7088, 0.1619, 0.6705], ["O", 0.4506, 0.4656, 0.8069], ["O", 0.2151, 0.8751, 0.782], ["O", 0.6866, 0.8147, 0.7575], ["O", 0.6735, 0.7278, 0.8086], ["Sn", 0.2027, 0.3341, 0.8674], ["Sn", 0.578, 0.5758, 0.8405], ["O", 0.6887, 0.4557, 0.7865], ["O", 0.0643, 0.6434, 0.8637], ["O", 0.527, 0.2069, 0.7133], ["O", 0.0249, 0.0187, 0.7658], ["O", 0.2404, 0.3835, 0.9104], ["O", 0.3306, 0.6585, 0.9636], ["O", 0.667, 0.3515, 0.6256], ["Sn", 0.6249, 0.6032, 0.7719], ["O", 0.007, 0.3819, 0.6759], ["Al", 0.9026, 0.6569, 0.8648], ["O", 0.4247, 0.6283, 0.7075], ["O", 0.7177, 0.5374, 0.8575], ["O", 0.8037, 0.6617, 0.6283], ["O", 0.3965, 0.8965, 0.7317], ["Sn", 0.0477, 0.8545, 0.7509], ["O", 0.4673, 0.3638, 0.6752], ["O", 0.6706, 0.9882, 0.7241], ["Sn", 0.2804, 0.5, 0.7994], ["Sn", 0.0141, 0.6713, 0.9375], ["O", 0.779, 0.4853, 0.6737], ["O", 0.9897, 0.4967, 0.625], ["O", 0.3378, 0.9879, 0.6767], ["O", 0.6771, 0.8249, 0.9636], ["O", 0.0141, 0.5142, 0.9647], ["Al", 0.1679, 0.3347, 0.7359], ["O", 0.8547, 0.6354, 0.9096], ["O", 0.3873, 0.5329, 0.8595], ["O", 0.8955, 0.864, 0.7161], ["Sn", 0.8167, 0.0191, 0.9425], ["O", 0.1673, 0.3087, 0.6261], ["O", 0.0552, 0.8529, 0.6709], ["O", 0.516, 0.0001, 0.6243], ["O", 0.4214, 0.6063, 0.7659], ["Sn", 0.5515, 0.045, 0.6985], ["O", 0.6765, 0.8606, 0.6257], ["O", 0.2582, 0.9066, 0.854], ["Al", 0.697, 0.0099, 0.6471], ["O", 0.1945, 0.0698, 0.9125], ["O", 0.376, 0.7502, 0.8927], ["O", 0.4971, 0.1581, 0.77], ["Sn", 0.0386, 0.2158, 0.6692], ["O", 0.3341, 0.667, 0.625], ["O", 0.5332, 0.508, 0.9625], ["O", 0.0645, 0.7043, 0.7257], ["O", 0.1599, 0.3303, 0.9651], ["Sn", 0.689, 0.9204, 0.7975], ["Al", 0.6569, 0.5024, 0.6499], ["Al", 0.4975, 0.5085, 0.7018], ["O", 0.4903, 0.0068, 0.9639], ["O", 0.9768, 0.0042, 0.9636], ["Al", 0.4791, 0.6779, 0.8858], ["O", 0.8552, 0.0101, 0.669], ["O", 0.5972, 0.4968, 0.7343], ["O", 0.0232, 0.1896, 0.7164], ["Sn", 0.0358, 0.1415, 0.8021], ["O", 0.9614, 0.8496, 0.8665], ["O", 0.2795, 0.6643, 0.8178], ["Sn", 0.8363, 0.3652, 0.653], ["O", 0.8471, 0.0985, 0.7772], ["O", 0.1021, 0.5659, 0.9132], ["O", 0.3221, 0.1661, 0.6254], ["O", 0.8634, 0.7016, 0.7678], ["O", 0.3156, 0.1492, 0.9627], ["O", 0.2059, 0.9838, 0.7224], ["Sn", 0.8374, 0.9397, 0.8703], ["Al", 0.2068, 0.5336, 0.6893], ["O", 0.507, 0.8987, 0.7827], ["Sn", 0.1864, 0.4919, 0.9412], ["Al", 0.0081, 0.5256, 0.741], ["Sn", 0.172, 0.0284, 0.8676], ["O", 0.1457, 0.0783, 0.8259], ["O", 0.8339, 0.1721, 0.6257], ["Al", 0.6135, 0.1533, 0.9408], ["O", 0.8298, 0.3834, 0.7364], ["O", 0.1536, 0.3225, 0.7743], ["Al", 0.1718, 0.8291, 0.6969], ["O", 0.2547, 0.4116, 0.6744], ["O", 0.5364, 0.5868, 0.9089], ["Sn", 0.8498, 0.811, 0.672], ["O", 0.3242, 0.3316, 0.7243], ["O", 0.8484, 0.6728, 0.9644], ["O", 0.6523, 0.6375, 0.6764], ["O", 0.0188, 0.9908, 0.6252], ["Sn", 0.3662, 0.2722, 0.9183], ["O", 0.8346, 0.0194, 0.8299], ["O", 0.1299, 0.3407, 0.8282], ["Sn", 0.6369, 0.3306, 0.749], ["Sn", 0.1596, 0.7557, 0.822], ["Sn", 0.3565, 0.832, 0.6476], ["Al", 0.2775, 0.9933, 0.9377], ["Sn", 0.865, 0.0125, 0.7364], ["O", 0.463, 0.1456, 0.9197], ["Sn", 0.6983, 0.6658, 0.9356], ["O", 0.1432, 0.4855, 0.7266], ["O", 0.1814, 0.8354, 0.9137], ["O", 0.6326, 0.7758, 0.8625], ["Sn", 0.4947, 0.7794, 0.7383], ["O", 0.0284, 0.13, 0.8764], ["O", 0.1884, 0.1454, 0.6695], ["Al", 0.8787, 0.5777, 0.7908], ["O", 0.1993, 0.8607, 0.6251], ["O", 0.3366, 0.2533, 0.8721], ["O", 0.0195, 0.5541, 0.7786], ["O", 0.7994, 0.8764, 0.9124], ["Al", 0.168, 0.998, 0.6439], ["O", 0.8294, 0.1739, 0.9676], ["O", 0.4913, 0.4764, 0.6264], ["O", 0.6676, 0.3107, 0.9627], ["Al", 0.3311, 0.3372, 0.6465], ["O", 0.2217, 0.7035, 0.68], ["O", 0.1634, 0.8434, 0.965], ["Sn", 0.3306, 0.1754, 0.7018]]}, "definitions": "The barrier for holes is the channel's valence edge less the insulator's, and that for electrons is the insulator's conduction edge less the channel's. By our own rule, the glass's valence edge passes over one filled level for every 20 anions, which in oxides usually puts it 0.2 to 0.7 eV under the highest, and with nitrogen can put it further. Its conduction edge passes over up to as many empty levels that are spread over fewer than ten atoms.", "run_times": ["r²SCAN and HSE06 on the channel's crystal (8 atoms): 8 s on 16 vCPUs (Intel Xeon).", "melt, quench and vibrations of the glass with PET-MAD, 6 runs (112 atoms): 1,920 to 2,768 s each on 4 vCPUs (AMD EPYC).", "r²SCAN relaxation of the glass in the DFT code, 6 runs (112 atoms): 139 to 294 s each on 16 vCPUs (AMD EPYC, Intel Xeon).", "levels of the glass in the DFT code, once with HSE06 and twice with dielectric-dependent PBE0, 6 runs (112 atoms): 239 to 422 s each on 16 vCPUs (AMD EPYC, Intel Xeon).", "melt and quench of the insulator on the channel with PET-MAD, 10 runs (292 atoms): 765 to 1,965 s each on 16 vCPUs (AMD EPYC, Intel Xeon).", "r²SCAN relaxation of the stack in the DFT code, 10 runs (388 atoms): 215 to 1,196 s each on 16 vCPUs (AMD EPYC, Intel Xeon)."]}